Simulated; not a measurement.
{"formula": "Ta2O5", "space_group": "C2/c", "property": "point defect", "of": {"defect": "Sc on Ta's site"}, "method": {"name": "DD-RSH-CAM supercell at one k-point, with the atoms relaxed from where r²SCAN left them after a search in PBEsol, and corrected for its size, with r²SCAN's changes of energy in a larger supercell of 168 atoms", "program": "VASP 6.6.1, with our DFT code for the band gap and the permittivities, and pydefect 0.10.1 for the correction", "known_error": "This sort of defect wasn't checked systematically, but donors' levels deeper than 0.1 eV were 0.4 eV from measured ones on average, and anion vacancies' 0.2 eV; those tests had no larger supercell and no relaxation in the hybrid. This method failed a later check on 3d metals on a host atom's site, though it would have passed without the cases in Ge. It missed 4 of 13 measured levels, and we allowed at most a fifth. With each missed one put at a band edge, it was off by 27% of the gap on average, and a guess of mid-gap by 28%. That leaves out 32 more, which it hadn't settled or hadn't been run for. Of the 8 in hosts other than Ge it missed 1, and was off by 19%, against that guess's 23%."}, "notes": ["Charges from 0 to −2 were calculated, in a supercell of 70 atoms whose images lie 9.7 Å apart. There, at one mean-value k-point, away from Γ, VASP relaxed 28 defect structures with PBEsol, and then, with r²SCAN, the best at each charge that the defect held. A relaxation stops, often at its first step in the second functional, once it is predicted to gain under 4 meV more in the first or 8 meV in the second, and that gain is counted. One that runs out of steps may have up to 50 meV left. The size correction (after Kumagai and Oba) uses a static permittivity of 20 to 47 by axis.", "VASP then relaxed the perfect cell and three of the defect's structures in DD-RSH-CAM, on the same lattice. The perfect cell's atoms moved by up to 0.07 Å, which gained 0.40 eV, and the defect's structures were given the same moves beforehand. The valence-band top is the perfect cell's highest level, moved by r²SCAN's step from its k-point to the true top. The gap of 5.71 eV is DD-RSH-CAM's by our DFT code on r²SCAN's structure, plus the 0.03 eV by which relaxing widened it at the cell's k-point. These values leave out spin–orbit coupling, which narrows the ground state's gap by 0.04 eV. DD-RSH-CAM's share of exact exchange falls from 100% at short range to 20% at long range, which is the inverse of the crystal's electronic permittivity, and is half way between at 0.3 Å. Where a band edge is made of d levels whose shell isn't full, DD-RSH-CAM's gap can be far too wide: by 1 to 3 eV in the monoxides from MnO to NiO (Liu et al., 2020, J. Phys.: Condens. Matter 32, 015502). In our tests it is 0.7 eV too wide in TiO₂, whose shell is empty, and in LiCoO₂, whose cobalt has no moment, it is 6.5 eV where HSE06 gives 4.2.", "This Sc has no valence electron left to give once the defect's charge is −2, so at 0 the further holes are on the host's atoms. Only the nearest neighbours are listed, so longer bonds may be left out.", "The remaining notes are on the crystal's structure and ground state.", "In a wide-gap oxide of Ti, V, Nb, Ta, Mo or W, the gap in r²SCAN is typically 0 to 15% below the measured edge of absorption, by our tests."], "structure": {"cell": {"a": 12.82, "b": 4.867, "c": 5.534, "beta": 103.83}, "sites": [["Ta", "8f", 0.1403, 0.2463, 0.2653], ["O", "4e", 0, 0.1032, 0.25], ["O", "8f", 0.1103, 0.4452, 0.975], ["O", "8f", 0.2049, 0.0707, 0.6276]], "relaxed_in": "r²SCAN", "starting_structure": "a calculated one from the Open Quantum Materials Database"}, "values": {"host_band_gap_eV": 5.71, "stable_charges": [0, -1, -2], "further_charges_may_be_stable": true, "transition_levels": [{"charges": "0/-1", "above_valence_band_eV": 1.57, "below_conduction_band_eV": 4.14}, {"charges": "-1/-2", "above_valence_band_eV": 2.14, "below_conduction_band_eV": 3.57}], "capture_of_a_carrier": {"charge_before": -1, "captures": "electron", "zero_phonon_line_eV": 3.57, "relaxation_energy_eV": 1.82, "mean_phonon_energy_meV": 53, "huang_rhys_factor": 34.4, "classical_barrier_to_nonradiative_capture_eV": 0.42, "emission_peak_if_radiative_eV": 1.75, "emission_width_at_300_K_eV": 0.83}}, "ground_state": {"method": "r²SCAN", "program": "our DFT code", "energy_above_hull_meV_per_atom": 0, "magnetic_order": "none"}, "notes_on_the_results": {"notes": ["With r²SCAN, VASP also relaxed the states that are stable or nearly so in a larger supercell, of 168 atoms whose images lie 12.8 Å apart, and corrected them likewise. That changed their energies by +0.03 eV at 0, +0.03 eV at −1 and +0.06 eV at −2. DD-RSH-CAM wasn't run in that cell, and its energies at those charges are given the same changes.", "As the Fermi level rises through the gap, the defect's charge goes from 0 to −1, then −2. (0/−1) lies 1.57 eV above the valence-band top and 4.14 eV below the conduction-band bottom. (−1/−2) lies 2.14 eV above the valence-band top and 3.57 eV below the conduction-band bottom. No positive state was found to be stable in the gap.", "Counting from the valence-band top, the study from r²SCAN's energies, in HSE06's gap of 4.7 eV, has (0/−1) at 0.93 eV; (−1/−2) at 1.15 eV. That puts (0/−1) 3.77 eV and (−1/−2) 3.54 eV below HSE06's conduction-band bottom.", "At a charge of −2, it has 6 O at 1.97 to 2.22 Å, where Ta had 6 O at 1.82 to 2.15 Å. At a charge of −1, with one unpaired electron and 81% of the atoms' spin on one O, it has 6 O at 2.00 to 2.21 Å, where Ta had 6 O at 1.82 to 2.15 Å. At a charge of 0, it has 6 O at 1.96 to 2.23 Å, where Ta had 6 O at 1.82 to 2.15 Å, and 2 O atoms have moved 0.5 to 0.7 Å off their sites, and two O have formed a bond of 1.45 Å.", "The defect's own relaxation in DD-RSH-CAM gained 0.05 eV at 0, 0.03 eV at −1 and 0.04 eV at −2.", "At a charge of −1 the defect can capture an electron from the conduction-band bottom, which frees 3.57 eV. The atoms then move, by 3.5 amu^½ Å in mass-weighted distance, and give 1.82 eV to phonons, so the emission peaks at 1.75 eV. Of that relaxation, 0.36 eV is the correction for the cell's size, mostly for the ions' polarisation beyond it. The motion and its forces are only those within the cell. By the forces that set off that motion, the phonons' mean energy is 53 meV, and so the Huang–Rhys factor is 34. That makes the band 0.73 eV wide at half its height in the cold, and 0.83 eV at 300 K. The two states' parabolas cross 0.42 eV up, which is the classical barrier to capture without light. Any error in DD-RSH-CAM's gap passes into these energies. Stiff modes rule the phonons' mean energy, so the Huang–Rhys factor is a lower bound. This hybrid's light wasn't checked against measurement.", "Where Sc has a partly filled d or f shell, its levels are less sure, since its starting structures and spins come from semilocal functionals, and a hybrid too can misplace such a shell. No run was made at a positive charge, since the search stops where PBEsol shows no level of the defect's own for more holes, so such a state isn't ruled out.", "The functionals r²SCAN, HSE06 and DD-RSH-CAM agree that this defect can turn negative (an acceptor level), but not on its charges: in r²SCAN and DD-RSH-CAM it is stable at a charge of 0, −1 and −2; in HSE06 at 0 and −2. A level counts here however deep it is, and needn't dope the crystal. Further charges may be stable in each. Of the levels that can be compared, (−1/−2) differs most: r²SCAN and DD-RSH-CAM put it 25% and 37% of the way up their gaps, and differ by 12% of the gap. These results aren't independent: each hybrid starts from r²SCAN's structures and spins and tries no other charge, and r²SCAN takes HSE06's band edges.", "Across a series of dopants on Ta's site in this crystal, r²SCAN, HSE06 and DD-RSH-CAM mostly agree on the trend of the levels that all three give as values. Among 12 dopants, 37 pairs of those levels have the same charges and lie at least 5% of the gap apart in some functional, and all three put 31 of these pairs in the same order. That leaves out any level that one of them doesn't settle, on which they may agree less. On whether a dopant can turn positive, negative, both or neither anywhere in the gap, they agree for 11 of the 12 whose stable charges all three give."]}, "run_times": {"this_property": ["Our DFT code, r²SCAN DFPT permittivity and Born charges with their ground state (14 atoms, 60 k-points, further k-points of its own for the field's response): 9 s on 16 vCPUs (Intel Xeon).", "Our DFT code, RPA@r²SCAN dielectric matrix at one q-point with its ground state (14 atoms, 6 k-points, 699 empty bands, 150 eV screening cutoff): 12 s on 16 vCPUs (AMD EPYC).", "Our DFT code, DD-RSH-CAM single point (14 atoms, 36 k-points): 28 s on 16 vCPUs (AMD EPYC).", "Our DFT code, DD-RSH-CAM's screened stand-in single point with band energies (14 atoms, 36 k-points, bands at 7 k-points): 66 s on 16 vCPUs (AMD EPYC).", "Our DFT code, r²SCAN single point (14 atoms, 60 k-points): 4 s on 4 vCPUs (AMD EPYC).", "Our DFT code, HSE06 single point with band energies (14 atoms, 36 k-points, bands at 7 k-points): 61 s on 16 vCPUs (AMD EPYC).", "Our DFT code, r²SCAN single point with band energies (14 atoms, 120 k-points, bands at 4 k-points): 8 s on 4 vCPUs (AMD EPYC).", "Our DFT code, r²SCAN DFPT Γ-point phonons, permittivity and Born charges with their ground state (14 atoms, 60 k-points, further k-points of its own for the field's response): 23 s on 16 vCPUs (AMD EPYC).", "pydefect, finite-size charge corrections, 15 runs: 2 to 3 s each on 4 vCPUs, summing to 35 s.", "Its runs, timed or not, include those on the perfect crystal, and the semilocal search for the defect's structures."]}}